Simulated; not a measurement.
{"formula": "RbVCl3", "space_group": "P6_3/mmc", "property": "altermagnetism and spin splitting", "method": {"name": "r²SCAN+U+rVV10 (U = 1 eV on V)", "program": "dft", "known_error": "Its classing of a given order agreed with a second analysis for all 137 antiferromagnets in our tests, so it is as sure as the calculated order and structure."}, "notes": ["These values belong to the calculated collinear order, which may well not be the real one, and another order would have others.", "The remaining notes are on the crystal's structure and ground state.", "In our tests on five chlorides and bromides, the gap in r²SCAN with a U was up to 1.5 eV too narrow.", "r²SCAN+U+rVV10 can choose the wrong magnetic order, or give one to a crystal that really has none."], "values": {"is_altermagnet": false, "largest_spin_moment_within_a_sphere_μB": 2.43, "best_other_order_less_best_altermagnet_meV_per_magnetic_atom": -0.6}, "measured": ["Measured: ordered moment 2.31 μB (for V, neutron diffraction).", "Measured: ordered moment 2.3 μB (for V, extrapolated to 0 K).", "Measured: ordered moment 2.31 μB (for V, extrapolated to 0 K, by neutron scattering)."], "structure": {"cell": {"a": 6.988, "c": 5.953}, "sites": [["Rb", "2c", "1/3", "2/3", 0.25], ["V", "2a", 0, 0, 0], ["Cl", "6h", 0.8361, 0.6722, 0.25]], "relaxed_in": "r²SCAN+U+rVV10 (U = 1 eV on V)", "starting_structure": "a measured one from the Crystallography Open Database"}, "ground_state": {"method": "r²SCAN+U+rVV10", "program": "dft", "energy_above_hull_meV_per_atom": 0, "magnetic_order": "antiferromagnetic"}, "notes_on_the_results": {"notes": ["In the calculated order, spins are opposed in all of the V–V pairs at 2.98 Å. The real crystal's pattern can be another.", "It isn't an altermagnet, since a translation takes one spin's atoms to the other's, which makes the two spins' bands the same at every k-point. Of the orders that were searched, the best altermagnet lies 0.6 meV per V higher. That compares the best order of each sort on the structure and k-points of the search's rougher runs, and so leaves out what each gains by relaxing. The two oppose about the same shares of the near pairs of spins, so a list of orders by those shares may show them as one."]}}